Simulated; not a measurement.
{"formula": "YZrNi8B2", "space_group": "P6/mmm", "property": "relaxed structure and formation energy", "method": {"name": "r²SCAN", "program": "dft", "known_error": "On alloys and other crystals with few anions or none in our tests, it missed measured formation enthalpies by 0.05 eV per atom and volumes by 1.5% on average. Its competing phases and elements may have used any of our builds. Put on one zero, their energies agreed within 0.13 meV per atom in nine of ten, but about one magnetic run in fifty ended in another state."}, "notes": ["A learned potential took the relaxation's first steps, and DFT finished it. No distortion of lower symmetry was looked for, except any that an order of spins or orbitals brings, so the crystal may be unstable against one.", "The hull is built from a list of measured and predicted phases of these elements, in the same method. Most of those were relaxed by a learned potential and then loosely by DFT, which in a few left the potential's cell as it was.", "In our tests the cohesive energies of 22 transition metals missed by 0.4 eV per atom on average, and a compound carries its elements' errors in proportion.", "The states at the Fermi level are averaged over about 0.1 eV.", "A label such as Ni1 counts that element's sites, in the structure's order.", "Our list of phases has no other structure of this formula, so none was compared."], "structure": {"cell": {"a": 4.873, "c": 6.899}, "sites": [["Y", "1a", 0, 0, 0], ["Zr", "1b", 0, 0, 0.5], ["Ni", "2c", "1/3", "2/3", 0], ["Ni", "6i", 0.5, 0, 0.2929], ["B", "2d", "1/3", "2/3", 0.5]], "relaxed_in": "r²SCAN", "before_relaxation": {"source": "a calculated one, made by putting other elements into a structure from the Materials Project or the Crystallography Open Database and relaxing it with the learned potential PET-OMat", "space_group": "P6/mmm", "cell": {"a": 4.893, "c": 6.965}, "sites": [["Y", "1a", 0, 0, 0], ["Zr", "1b", 0, 0, 0.5], ["Ni", "2c", "1/3", "2/3", 0], ["Ni", "6i", 0.5, 0, 0.293], ["B", "2d", "1/3", "2/3", 0.5]]}}, "values": {"formation_energy_eV_per_atom": -0.45, "energy_above_hull_meV_per_atom": 17, "cohesive_energy_eV_per_atom": 5.4, "band_gap_eV": 0.0, "states_at_fermi_level_per_eV_per_atom": 0.5, "unenhanced_sommerfeld_coefficient_mJ_per_K2_per_mol_of_atoms": 1.18, "density_g_per_cm3": 7.86, "volume_Å3_per_atom": 11.82, "magnetic_order": "none", "dimensions_of_bonding": 3, "is_polar": false, "nearest_neighbours_Å": {"Ni–B": 2.01, "Ni–Ni": 2.44, "Y–Ni": 2.81, "Zr–B": 2.81}, "neighbours": {"Y": "18 Ni (6 at 2.81 and 12 at 3.17 Å) and 2 Zr at 3.45 Å", "Zr": "6 B at 2.81 Å, 12 Ni at 2.82 Å and 2 Y at 3.45 Å", "Ni1": "9 Ni (6 at 2.46 and 3 at 2.81 Å) and 3 Y at 2.81 Å", "Ni2": "2 B at 2.01 Å (89° apart), 6 Ni (4 at 2.44 and 2 at 2.46 Å), 2 Zr at 2.82 Å and 2 Y at 3.17 Å [1 more Ni at 2.86 Å]", "B": "6 Ni at 2.01 Å and 3 Zr at 2.81 Å [BNi₆Zr₃ tricapped trigonal prism]"}, "lowest_mixture_of_other_formulas": [{"formula": "YNi4B", "space_group": "P6/mmm", "share_of_atoms": 0.5, "formation_energy_eV_per_atom": -0.464, "structure_is_from": "the Materials Project"}, {"formula": "Zr3Ni20B6", "space_group": "Fm-3m", "share_of_atoms": 0.302, "formation_energy_eV_per_atom": -0.426, "structure_is_from": "the Materials Project"}, {"formula": "ZrNi3", "space_group": "P6_3/mmc", "share_of_atoms": 0.167, "formation_energy_eV_per_atom": -0.441, "structure_is_from": "the Materials Project"}, {"formula": "ZrB2", "space_group": "P6/mmm", "share_of_atoms": 0.031, "formation_energy_eV_per_atom": -1.063, "structure_is_from": "the Materials Project"}], "energy_above_that_mixture_meV_per_atom": 17}, "notes_on_the_results": {"notes": ["The formation energy is relative to hcp Y (ferromagnetic in r²SCAN, unlike the real metal; the moments lower that metal by about 40 meV per Y atom), ω-Zr (lower in r²SCAN than its usual form), ferromagnetic fcc Ni and α-rhombohedral B.", "No lower state came from starting with parallel or opposed spins."]}, "run_times": {"relaxation_and_ground_state": ["The learned potential PET-OMat, first guess at the structure, which DFT may not use (12 atoms): 14 s on 4 vCPUs (AMD EPYC).", "r²SCAN single point, 10 runs (12 atoms): from 8 s (245 k-points, light settings) to 20 s (245 k-points, spin-polarised, light settings) on 4 vCPUs (AMD EPYC), summing to 2.1 min.", "r²SCAN single point, 4 runs (24 atoms, spin-polarised, light settings): from 11 s (147 k-points) to 28 s (192 k-points) on 16 vCPUs (AMD EPYC), summing to 79 s.", "r²SCAN relaxation, 2 runs (12 atoms): 9 s (700 k-points, 4 steps) and 11 s (384 k-points, 9 steps) on 16 vCPUs (AMD EPYC).", "r²SCAN single point with band energies (12 atoms, 384 k-points, bands at 152 k-points): 10 s on 16 vCPUs (AMD EPYC).", "Together these used 38 vCPU-minutes."]}}